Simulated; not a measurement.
{"formula": "MnSiO3", "space_group": "P-1", "property": "barrier to an ion's migration", "of": {"ion": "Mn", "charge": 2, "mechanism": "vacancy", "path": "the easiest"}, "method": {"name": "r²SCAN+U (U = 1.7 eV on Mn) in a supercell, on paths from nudged elastic bands in the learned potential PET-OMat", "program": "The DFT code, with UPET 0.3.1 and ASE 3.30 for the paths", "known_error": "For doubly charged ions in magnets we have compared only two barriers with measurements, and r²SCAN+U was within the measured range for Co in CoO, and 0.4 eV above it for Ni in NiO, where half of that came from a saddle that ended in a higher electronic state."}, "notes": ["The barrier is the least energy, above the lowest form of one isolated vacancy, at which the hops that were found join into an endless path. The energy to make the vacancy, its binding to other defects, and zero-point motion are left out.", "The potential's own figures and the size corrections come from structures that the learned potential PET-OMat relaxed and DFT didn't. The potential was trained on PBE, and has no notion of charge.", "Each energy has its own size correction, for the strain between the defect and its periodic copies, which the potential finds in a cell of 280 atoms.", "An element's sites are numbered in the order in which the structure lists them.", "The search follows a limited number of forms and hops, and can miss a lower path.", "Fixed settings of the search for hops, unless a run says otherwise: BFGS relaxes the defect's forms to 0.015 eV/Å or for 150 steps, whichever comes first. Each hop is first relaxed halfway along, in up to 5 of the roomiest ways past the atoms in between. Only hops that may bear on a barrier, and a few more, get a band, by one of those ways. Another way gets one only if its middle lies below that band's top, so a lower way can be missed. A band starts with 5 to 9 images between its ends, and has springs of 1 eV/Å² and the improved tangent. FIRE moves it to 0.3 eV/Å or for 25 steps, and then, with its top image climbing and looser limits for the others, to 0.04 eV/Å or for 80 steps. A band that passes a resting place is split there. A top image that hasn't settled is then moved on its own, by BFGS. A hop is given up if its ends relax to other places, if over 0.12 eV/Å is left on its top image, or if an atom jumps over 2.2 Å between images. In a larger cell BFGS relaxes each form and saddle to 0.01 eV/Å or for 110 steps, with a saddle kept from moving along its unstable mode, or along its band if none is found. It counts as lost there if its fastest atom's distance to one of its 4 nearest neighbours changes by over 0.3 Å. Any band still running 120 minutes into the search is stopped, and so is any relaxation at 180 minutes.", "Fixed settings of the denser bands in PET-OMat: up to 12 hops that still have no saddle, and may decide the easiest path or the barrier that was asked for, get such bands from two starts, and keep the lower. Those have 7 to 35 images between their ends, whatever number the run has set, and springs of 5 eV/Å². FIRE moves them whole for up to 250 steps, and only then do their top images climb, by BFGS. They are given up 220 minutes into the search, and in this potential the search's other two limits on time are 180 minutes longer than usual.", "Fixed settings of DFT's correction of a hop: it takes up to 10 quasi-Newton steps, which start from the potential's force constants and move no atom over 0.2 Å. They end once the next is predicted to change the energy by under 0.02 eV, or 0.06 after the last that is allowed, and that change is added. A saddle whose first forces reach 0.15 eV/Å (rms) is also tested by a step off it, if any step is left.", "The remaining notes are on the crystal's structure and ground state.", "In our tests on oxides of divalent Mn or Ni, the gap in r²SCAN with a U was mostly too narrow, by up to 1.8 eV.", "r²SCAN+U can choose the wrong magnetic order, or give one to a crystal that really has none."], "caution": "Some of these results are doubtful; see the notes after them.", "structure": {"cell": {"a": 6.73, "b": 7.613, "c": 16.004, "alpha": 91.96, "beta": 96.12, "gamma": 94.8}, "sites": [["Mn", "2i", 0.0429, 0.0678, 0.1047], ["Mn", "2i", 0.0675, 0.5341, 0.606], ["Mn", "2i", 0.1595, 0.6146, 0.8059], ["Mn", "2i", 0.1725, 0.145, 0.3129], ["Mn", "2i", 0.1958, 0.6888, 0.0174], ["Mn", "2i", 0.2631, 0.2395, 0.5081], ["Mn", "2i", 0.3759, 0.8518, 0.2066], ["Si", "2i", 0.1205, 0.2065, 0.7517], ["Si", "2i", 0.2201, 0.8368, 0.4704], ["Si", "2i", 0.2412, 0.2878, 0.9342], ["Si", "2i", 0.3193, 0.9186, 0.663], ["Si", "2i", 0.3234, 0.4541, 0.1899], ["Si", "2i", 0.4227, 0.5413, 0.3807], ["Si", "2i", 0.4924, 0.8201, 0.9119], ["O", "2i", 0.0332, 0.6939, 0.4807], ["O", "2i", 0.0591, 0.1687, 0.9705], ["O", "2i", 0.0692, 0.3985, 0.7234], ["O", "2i", 0.0697, 0.922, 0.2253], ["O", "2i", 0.1379, 0.3059, 0.1933], ["O", "2i", 0.155, 0.7685, 0.6899], ["O", "2i", 0.1681, 0.0188, 0.4286], ["O", "2i", 0.1773, 0.4854, 0.9287], ["O", "2i", 0.2355, 0.1141, 0.6788], ["O", "2i", 0.2497, 0.3871, 0.3947], ["O", "2i", 0.2556, 0.8453, 0.9072], ["O", "2i", 0.2769, 0.6197, 0.1342], ["O", "2i", 0.2837, 0.2207, 0.8386], ["O", "2i", 0.3414, 0.8988, 0.5626], ["O", "2i", 0.3515, 0.0165, 0.1019], ["O", "2i", 0.3547, 0.48, 0.5773], ["O", "2i", 0.3794, 0.738, 0.4178], ["O", "2i", 0.4182, 0.5567, 0.2786], ["O", "2i", 0.448, 0.2651, 0.9958], ["O", "2i", 0.4612, 0.0717, 0.2862], ["O", "2i", 0.4946, 0.6535, 0.8422]], "relaxed_in": "r²SCAN+U (U = 1.7 eV on Mn)", "starting_structure": "a measured one from the Crystallography Open Database"}, "values": {"barrier_eV": 1.02, "path_crosses_the_crystal": "along b", "hops_calculated_in_DFT": [{"between": "Mn1 and Mn7", "length_Å": 3.23, "saddle_above_the_lowest_form_eV": 0.96}, {"between": "Mn1 and Mn5", "length_Å": 3.15, "direction": "along [2 −2 1]", "saddle_above_the_lowest_form_eV": 1.02}, {"between": "Mn1 and Mn1", "length_Å": 3.45, "saddle_above_the_lowest_form_eV": 1.04}, {"between": "Mn1 and Mn5", "length_Å": 3.44, "saddle_above_the_lowest_form_eV": 1.11}], "neighbours_of_the_moving_ion": {"at_the_limiting_saddle": "3 O at 1.95 to 2.24 Å, 2 more O at 2.42 to 2.78 Å and 1 Mn at 2.84 Å", "nearest_other_atom_there": "Si at 3.14 Å", "nearest_O_there_had_they_not_moved": "1.68 to 2.31 Å", "nearest_O_when_it_is_on_its_lattice_site": "4 at 1.99 to 2.22 Å"}, "size_correction_in_the_barrier_eV": -0.04, "by_the_learned_potential_alone": {"barrier_eV": 1.08, "energies_along_the_limiting_hop_without_size_correction_eV": [0.0, 0.32, 0.93, 1.12, 0.78, 0.42, 0.23], "limiting_hop_bows_by_Å": 0.4}}, "ground_state": {"method": "r²SCAN+U", "program": "dft", "energy_above_hull_meV_per_atom": 0, "magnetic_order": "ferrimagnetic", "kind_of_order_is_decided_in_this_method": false}, "notes_on_the_results": {"notes": ["The supercell has 140 atoms and repeats every 9.7 Å, with the crystal's lattice held. The vacancy is made by removing Mn²⁺, against a uniform background charge, so no polaron goes with it.", "As the potential relaxes it, without DFT, the vacancy is lowest at Mn1. It is 0.18 eV higher at Mn5, 0.25 eV higher at Mn6, 0.31 eV higher at Mn7 and 0.43 eV higher at Mn3.", "The path also needs 2 other kinds of hop, with lower saddles, which this calculation left to the potential.", "The supercell's net moment is 5.0 μB with the vacancy at rest, and 5.0 at the saddle, where the moving Mn has 4.0. Each was started from one pattern of spins, and other states of the spins or orbitals, which weren't searched, could shift the barrier. Hops that differ only in the spins of their two sites count as one, so another of them may be lower.", "On the potential's vacancy and saddle, r²SCAN+U found forces of 0.11 eV/Å (rms). Relaxing them in r²SCAN+U moved atoms by up to 0.08 Å. That took 1 step for the vacancy and 1 step for the saddle.", "Of 53 candidate hops, the potential has a finished band for 20. The search dropped 3 of the 53 beforehand, for lying over about 5 eV halfway or for sliding to another resting place. With no correction for the cell's size, it has the limiting hop's top at 1.12 eV. The lowest hops that this calculation left to the potential are one from Mn5 to Mn5, of 3.72 Å, with its top at 0.40 eV; one from Mn5 to Mn7, of 3.30 Å, at 0.81 eV; one from Mn1 to Mn3, of 3.24 Å, at 1.24 eV. Those with no finished band include one from Mn7 to Mn3, of 4.83 Å, whose roughly relaxed middle lies at 2.87 eV.", "By the potential alone, on structures that it relaxed and with its size corrections, joining hops into one network in the bc plane takes 0.42 eV more than its own easiest path.", "Joining hops into one network in all three directions takes 2.08 eV, by a calculation that rests partly on structures which only the potential relaxed.", "For such a defect a potential can be much farther from DFT than for a simple ion in a salt. To the potential this lattice is squeezed, with a mean pressure of 3.9 GPa, which can shift its own values. PET-OMat learned the oxides and fluorides of Mn with a Hubbard U. PET-OMat takes no spins as input, and learned mostly from parallel ones.", "In the supercell the potential has 1.12 eV for the saddle that limits its own easiest path, and on the same structures, with no atom moved, a second potential, MACE-MPA-0, has 1.18 eV.", "The remaining notes are on the crystal's structure and ground state.", "The magnetic order is undecided, since the lowest states are too close to rank with confidence."]}, "run_times": {"this_property": ["The learned potential PET-OMat, relaxations and nudged elastic bands for a vacancy's hops, then single points of the smaller cell in MACE-MPA-0 (139 atoms, at least 20 paths, minima and saddles relaxed again with 279 atoms): 33 min on 16 vCPUs (AMD EPYC).", "The learned potential PET-OMat, finite-difference Hessian to precondition DFT's steps, 5 runs (139 atoms): 2.0 to 3.0 min each on 4 vCPUs, summing to 12 min.", "r²SCAN+U single point, 3 runs (139 atoms, 1 k-point, spin-polarised, charged cell): 39 to 45 s each on 16 vCPUs (AMD EPYC), summing to 2.1 min.", "r²SCAN+U single point, 7 runs (139 atoms, 1 k-point, spin-polarised, charged cell): 30 to 39 s each on 16 vCPUs (AMD EPYC), summing to 4.1 min.", "Together these used 11 vCPU-hours."]}}